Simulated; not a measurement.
{"formula": "Ti4SiN2S", "space_group": "P-6m2", "property": "band gap", "method": {"name": "HSE06, without phonons or spin–orbit coupling", "program": "dft", "known_error": "In our tests HSE06 closed several narrow gaps, of up to 0.3 eV, and an optical one of 0.75 eV. A zero can also be false where the real crystal has a lower symmetry."}, "notes": ["The calculation keeps the crystal's symmetry, so it could miss a gap that needs orbitals or charges to order, or atoms to pair."], "values": {"band_gap_eV": 0.0}, "structure": {"cell": {"a": 3.102, "c": 11.787}, "sites": [["Ti", "2g", 0, 0, 0.3546], ["Ti", "2h", "1/3", "2/3", 0.1674], ["Si", "1a", 0, 0, 0], ["N", "2i", "2/3", "1/3", 0.2609], ["S", "1d", "1/3", "2/3", 0.5]], "relaxed_in": "r²SCAN", "starting_structure": "a calculated one from the Open Quantum Materials Database"}, "ground_state": {"method": "r²SCAN", "program": "dft", "energy_above_hull_meV_per_atom": 78, "band_gap_eV": 0.0, "magnetic_order": "none"}, "run_times": {"this_property": ["HSE06 single point with band energies (8 atoms, 243 k-points, bands at 8 k-points): 29 s on 16 vCPUs (AMD EPYC).", "HSE06 single point (8 atoms, 243 k-points): 19 s on 16 vCPUs (AMD EPYC).", "Together these used 13 vCPU-minutes."]}}